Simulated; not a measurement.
{"formula": "NdZnTl", "space_group": "P6_3/mmc", "property": "electric field gradients and quadrupole couplings", "method": {"name": "r²SCAN", "program": "our DFT code", "known_error": "In our tests on 74 crystals, 83 quadrupole couplings of various elements lay typically 10% from the measured ones, and within 25% four times in five, though small ones can be far off."}, "notes": ["The gradients are for atoms at rest. Vzz is the tensor's principal value of largest size. A coupling is the size of eQVzz/h, for the isotope's tabulated quadrupole moment Q (Stone, IAEA, INDC(NDS)-0833, 2021).", "Spin–orbit coupling is left out, which can move the gradients at and beside Tl. In our tests it moved some heavy elements' by next to nothing, and Bi's in Bi₂Se₃ by over half.", "We haven't compared a gradient at Tl with measurement, so the known error doesn't cover it.", "In our tests on five metals of lanthanides with 4f in the core, each relaxed in both codes, our DFT code's and VASP's gradients at atoms other than the lanthanide and Pt differed by up to a quarter, and small ones and their asymmetries by more.", "Any hyperfine field from the 4f moments of Nd is left out.", "The remaining notes are on the crystal's structure and ground state.", "A real form can lie above another if it is made at high pressure or temperature. DFT can also misrank two forms, as r²SCAN puts rutile above anatase, and hcp Co above bcc.", "Nd is calculated as trivalent, with its 4f electrons held in the core, so their moment and levels are left out. Its PAW file is pslibrary's, regenerated with an added f projector that was set by agreement with VASP.", "The ground state's values with spin–orbit coupling are our DFT code's without it, plus the changes that VASP finds in r²SCAN, since our DFT code can't add it with our PAW files that hold 4f electrons in the core."], "caution": "Some of these results are doubtful; see the notes after them.", "structure": {"cell": {"a": 4.698, "c": 7.753}, "sites": [["Nd", "2a", 0, 0, 0], ["Zn", "2c", "1/3", "2/3", 0.25], ["Tl", "2d", "1/3", "2/3", 0.75]], "relaxed_in": "r²SCAN", "starting_structure": "a calculated one from the Materials Project"}, "values": {"sites": {"Nd": {"Vzz_1e21_V_per_m2": null}, "Zn": {"Vzz_1e21_V_per_m2": 5.89, "asymmetry": 0.0, "Vzz_axis": "along c", "isotope": "67Zn", "quadrupole_coupling_size_MHz": 17.4, "highest_NQR_line_MHz": 5.21}, "Tl": {"Vzz_1e21_V_per_m2": 11.6, "asymmetry": 0.0}}}, "ground_state": {"method": "r²SCAN", "program": "our DFT code", "energy_above_hull_meV_per_atom": 43, "magnetic_order_without_4f_moments": "none"}, "notes_on_the_results": {"notes": ["In 10²¹ V/m², Vzz comes out as −3.25 (asymmetry 0.00) at Nd. That isn't given as a value, since the 4f electrons are frozen as a round shell, which leaves out their own gradient.", "At Tl, a coarser mesh of k-points may change the gradient by up to a quarter, or by 0.04 × 10²¹ V/m² where it is small.", "The remaining notes are on the crystal's structure and ground state.", "The crystal lies 43 meV per atom above another structure of this formula, one from OQMD in space group P6_3mc."]}, "run_times": {"this_property": ["Our DFT code, r²SCAN single point with electric field gradients (6 atoms, 3,300 k-points): 8 s on 16 vCPUs (AMD EPYC).", "Our DFT code, r²SCAN single point with electric field gradients (6 atoms, 1,568 k-points): 18 s on 4 vCPUs (AMD EPYC).", "Together these used 3.3 vCPU-minutes."]}}